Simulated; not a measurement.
{"formula": "Zr3C2O", "space_group": "C2/m", "property": "surface energy and work function", "of": {"face": "(1 0 -1)", "termination": "Zr3C2O, with Zr3C2O at 2.34 Å beneath it as cut"}, "method": {"name": "r²SCAN on a slab", "program": "dft", "known_error": "In our r²SCAN tests, work functions were 0.2 eV too low on average and up to 0.7 (37 faces of 16 crystals), and five elements' mean surface energies within 21% of measurement; compounds' are untested."}, "notes": ["The surface stress is rough: in our test on one face of a metal, it went from 0.8 to 1.9 N/m with the mesh and the thickness.", "The cut breaks 12.2 Zr–C (2.28 to 2.37 Å) and 6.1 Zr–O (2.41 Å) bonds per nm², for the two new faces together.", "The slab is bare and stoichiometric. A learned potential (PET-OMat) chose its cut and starting positions, from which r²SCAN relaxed it. A reconstruction may have been missed, and no other thickness was tried."], "values": {"surface_energy_J_per_m2": 1.69, "work_function_eV": 2.6, "tensile_surface_stress_averaged_over_directions_N_per_m": 2.7, "outer_atoms_move_out_from_slab_middle_A": {"Zr": {"least": -0.17, "greatest": -0.05}, "C": 0.01, "O": -0.03}}, "structure": {"cell": {"a": 5.722, "b": 9.909, "c": 5.741, "beta": 109.5}, "sites": [["Zr", "4i", 0.2619, 0, 0.7567], ["Zr", "8j", 0.2491, 0.3382, 0.7628], ["C", "2a", 0, 0, 0], ["C", "2d", 0, 0.5, 0.5], ["C", "4g", 0, 0.334, 0], ["O", "4h", 0, 0.1661, 0.5]], "relaxed_in": "r²SCAN", "starting_structure": "a guess, made by putting other elements into another crystal's structure, and relaxing or resizing it with learned potentials", "slab": {"atoms": 60, "thickness_A": 11.7, "surface_cell": {"a": 6.62, "b": 9.91, "gamma": 90.0}}}, "ground_state": {"method": "r²SCAN", "program": "dft", "energy_above_hull_meV_per_atom": 0, "magnetic_order": "none"}, "run_times": {"this_property": ["The learned potential PET-OMat, first guess at the structure, which DFT may not use (12 atoms): 9 s on 4 vCPUs (AMD EPYC).", "The learned potential PET-OMat, screening and relaxations of candidate slabs, 3 runs (at most 112 atoms): from 28 s (1 face) to 4.2 min (17 faces) on 16 vCPUs, summing to 5.6 min.", "r²SCAN relaxation in a fixed cell, 4 runs (cell with vacuum): from 24 s (24 atoms, 49 k-points, 4 steps) to 57 s (60 atoms, 24 k-points, 6 steps) on 16 vCPUs (AMD EPYC), summing to 3.0 min.", "r²SCAN single point, 8 runs: from 19 s (12 atoms, 1,200 k-points) to 2.2 min (24 atoms, 720 k-points) on 16 vCPUs, summing to 7.3 min.", "Together these used 4.2 vCPU-hours.", "These runs were for 4 cuts of its faces together."]}}